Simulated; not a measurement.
{"formula": "YHf2Co9", "space_group": "R-3m", "property": "Bader charges", "method": {"name": "r²SCAN, with Bader's analysis of the density", "program": "our DFT code", "known_error": "In our tests on over 100 crystals, our DFT code's and VASP's mean charges of an element differed by 0.01 e in the median, and by about 0.3 e at most, in perchlorates, where our DFT code's match a calculation with all the electrons."}, "notes": ["Sites are numbered by element in the order of the structure's list, and are given only where an element's atoms differ by 0.05 e or more.", "A Bader charge is not an oxidation state: in a salt it's usually smaller, and in an alloy it also counts how the atoms share the space.", "Our own script averages the atoms' charges, and gives any maximum of the density on a bond between two like atoms of a non-metal or metalloid to those atoms.", "Electrons between the atoms, as in an electride, count as an atom's unless the density has a maximum there.", "The values leave out spin–orbit coupling.", "The remaining notes are on the crystal's structure and ground state.", "r²SCAN puts the magnetic metals Cr, Fe and Co too low in energy beside many of their compounds, so one that has been made can seem unstable, most of all where that element is among its competing phases.", "r²SCAN can give a metal moments that are too large, or that the real one lacks, and can choose the wrong order."], "values": {"mean_charges_e": {"Y": 1.64, "Hf": 1.46, "Co": -0.51}, "charges_of_unlike_sites_e": {"Co1": -0.6, "Co2": -0.34, "Co3": -0.55}, "mean_basin_volumes_Å3": {"Y": 13.8, "Hf": 13.8, "Co": 13.5}}, "structure": {"cell": {"a": 4.883, "c": 23.645}, "sites": [["Y", "3a", 0, 0, 0], ["Hf", "6c", 0, 0, 0.1417], ["Co", "3b", 0, 0, 0.5], ["Co", "6c", 0, 0, 0.3308], ["Co", "18h", 0.1672, 0.8328, 0.2487]], "relaxed_in": "r²SCAN", "starting_structure": "a calculated one from the Alexandria database"}, "ground_state": {"method": "r²SCAN", "program": "our DFT code", "energy_above_hull_meV_per_atom": 30, "magnetic_order": "ferromagnetic"}, "run_times": {"this_property": ["Our DFT code, r²SCAN single point with Bader charges (12 atoms, 500 k-points, spin-polarised): 45 s on 16 vCPUs (AMD EPYC)."]}}